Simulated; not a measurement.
{"formula": "AlP3", "space_group": "R-3m", "property": "optical response and colour of a metal", "method": {"name": "r²SCAN", "program": "dft", "known_error": "In our tests on 21 metals, its reflectance near 633 nm missed the measured one by 4 percentage points in the median, but by 19 to 28 in copper, TiN and AuAl₂, and in an earlier test by 38 in VN."}, "notes": ["The spectrum is that of independent particles, without local fields or spin–orbit coupling. The free electrons' damping isn't calculated, but taken as 0.1 eV. The transitions between bands are smeared by 0.1 eV, and their lifetimes, which would smooth peaks and dips, are left out.", "A reflectance is a flat surface's at normal incidence, and the colour is that of its mirror reflection in daylight. They and ε are means over polarisations. The film is free-standing and has that mean ε, and the sunlight is AM1.5G. The sphere is far smaller than the wavelength, and a value for a range is a mean over photon energy."], "caution": "Some of these results are doubtful; see the notes after them.", "values": {"unscreened_plasma_energy_of_free_electrons_eV": null, "polarisation_of_plasmon_and_onset": "none, as they are those of the mean ε", "lowest_plasmon_eV": null, "interband_onset_eV": null, "reflectance_percent": {"450 nm": 52, "550 nm": 47, "633 nm": 49, "650 nm": 49}, "permittivity_at_633_nm": {"ε1": 23, "ε2": 16}, "interband_ε2": {"0.5 eV": 0.11, "0.75 eV": 0.16, "1 eV": 0.15, "1.25 eV": 1.6, "1.5 eV": 2.1, "2 eV": 15, "3 eV": 22, "5 eV": 19}, "colour_CIELAB": {"L*": 75, "a*": 1, "b*": -4, "C*": 4}, "sunlight_absorbed_by_an_opaque_piece_percent": 55, "daylight_through_a_10_nm_film_percent": 22, "width_of_hyperbolic_range_eV": 0.0, "absorption_of_a_small_sphere_in_water_um2_per_um3": {"400 to 700 nm": 5.5, "700 to 1350 nm": 0.44}, "mean_interband_ε2_from_800_to_2500_nm": 0.81}, "structure": {"cell": {"a": 7.141, "c": 9.307}, "sites": [["Al", "6c", 0, 0, 0.2353], ["P", "18h", 0.1557, 0.8443, 0.5574]], "relaxed_in": "r²SCAN", "starting_structure": "a calculated one from the Alexandria database"}, "ground_state": {"method": "r²SCAN", "program": "dft", "energy_above_hull_meV_per_atom": 135, "magnetic_order": "none"}, "notes_on_the_results": {"notes": ["In this method it is a semimetal, whose few free carriers depend on how the Fermi level is smeared. Their plasma energy comes out about 1.1 eV, which is too rough to count as a value, and the plasmon gets none either.", "Up to 8 eV, the mean ε₂ of the transitions between bands has local peaks of 24 at 2.8 eV and 20 at 4.7 eV. It is already over 1 at 0.3 eV, the lowest energy that is looked at, so no onset is given. But it falls under 1 higher up. Counting only energies below 5 eV, it stays there longest from 0.34 eV, and that stretch ends at 1.16 eV.", "At 633 nm, depending on the polarisation, it reflects 50% across c and 46% along c, a contrast of 4 points.", "The absorption of a small sphere of it in water has no strong, clear peak between 0.5 and 5 eV, but rises to 28 μm² per μm³ by 5 eV. The sphere's plasmon needs ε₁ near −3.5 and a small ε₂."]}, "run_times": {"this_property": ["r²SCAN single point with independent-particle optics (8 atoms, 500 k-points, 60 bands, k·p interpolation between the k-points): 33 s on 4 vCPUs (Intel Xeon)."]}}